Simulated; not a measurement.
{"formula": "Ba3SrPt2O9", "space_group": "P-3m1", "property": "phonon spectrum", "method": {"name": "harmonic phonons by finite displacements in r²SCAN", "program": "Our DFT code for the forces and phonopy 4.13 for the interpolation, with our own scripts for the force constants and sums", "known_error": "In our tests of r²SCAN, 11 of 136 crystals with a measured structure had an imaginary mode, and in 7 crystals whose lowest mode was at 20i to 73i cm⁻¹, VASP's lay within 9 cm⁻¹ of it."}, "notes": ["The force constants are from frozen waves at 4 distinct wavevectors, on a superlattice that is at least 11 Å across.", "The electrons are smeared by 0.15 eV, which weakens any anomaly that comes from the Fermi surface.", "The zone's boundary is listed only where a wave doubles the cell.", "The k-points can move a metal's low modes far: in our tests a denser mesh raised one by half in one metal, and made a large imaginary one real in another.", "The spectrum is that of this magnetic state, and weak moments that the real metal lacks could hide an instability.", "The dispersion's lines are in the reciprocal axes of the conventional cell, and run from Γ up to the wave that doubles the primitive cell. A point with * is interpolated, which is least sure for the lowest branches, and can make a real mode imaginary.", "A negative frequency is an imaginary one.", "The values leave out spin–orbit coupling.", "The remaining notes are on the crystal's structure and ground state.", "Without a U, r²SCAN can turn an insulating oxide or halide with moments into a metal.", "r²SCAN can give a metal moments that are too large, or that the real one lacks, and can choose the wrong order."], "caution": "Some of these results are doubtful; see the notes after them.", "structure": {"cell": {"a": 5.906, "c": 7.372}, "sites": [["Ba", "1a", 0, 0, 0], ["Ba", "2d", "1/3", "2/3", 0.3194], ["Sr", "1b", 0, 0, 0.5], ["Pt", "2d", "1/3", "2/3", 0.845], ["O", "3e", 0.5, 0, 0], ["O", "6i", 0.1809, 0.8191, 0.6933]], "relaxed_in": "r²SCAN", "starting_structure": "a calculated one from the Alexandria database"}, "values": {"has_imaginary_modes": true, "most_imaginary_frequency_cm-1": -86, "most_imaginary_at": "A", "highest_frequency_cm-1": 758, "optical_frequencies_at_gamma_cm-1": [-61, -42, -42, 82, 84, 87, 87, 89, 89, 98, 98, 102, 126, 126, 173, 182, 189, 189, 195, 215, 215, 240, 240, 246, 263, 279, 279, 315, 315, 326, 326, 331, 372, 527, 527, 529, 648, 648, 651, 651, 674, 757], "frequencies_at_zone_boundary_cm-1": {"A": [-86, -86, -78, 59, 59, 59, 59, 61, 71, 96, 96, 102, 107, 107, 121, 121, 124, 138, 185, 189, 189, 214, 218, 218, 243, 247, 247, 257, 279, 279, 310, 310, 328, 328, 348, 356, 530, 530, 533, 645, 645, 654, 654, 682, 758], "M": [-58, 66, 68, 69, 77, 79, 80, 86, 90, 91, 98, 103, 108, 116, 124, 141, 149, 154, 158, 168, 192, 200, 204, 223, 236, 262, 268, 270, 277, 310, 314, 317, 333, 338, 356, 367, 532, 537, 544, 641, 656, 659, 664, 671, 732], "L": [-46, 48, 65, 74, 75, 78, 81, 84, 85, 92, 95, 97, 112, 127, 132, 139, 141, 149, 166, 169, 193, 197, 198, 212, 238, 257, 279, 279, 279, 307, 317, 318, 322, 333, 368, 368, 528, 538, 539, 636, 654, 655, 662, 669, 734]}, "dispersion_cm-1": {"(ζ, 0, 0)": {"ζ = 0": [-61, -42, -42, 0, 0, 0, 82, 84, 87, 87, 89, 89, 99, 99, 102, 126, 126, 173, 182, 189, 189, 195, 215, 215, 240, 240, 246, 263, 279, 279, 315, 315, 326, 326, 331, 372, 527, 527, 529, 648, 648, 651, 651, 674, 757], "ζ = 1/4*": [-55, 44, 45, 62, 67, 70, 76, 81, 87, 88, 89, 92, 102, 103, 112, 124, 130, 160, 175, 190, 194, 200, 205, 212, 238, 252, 257, 266, 278, 294, 313, 323, 323, 330, 352, 366, 530, 533, 536, 644, 651, 654, 658, 672, 747], "ζ = 1/2": [-58, 66, 68, 69, 77, 79, 80, 86, 90, 91, 98, 103, 108, 116, 124, 141, 149, 154, 158, 168, 192, 200, 204, 223, 236, 262, 268, 270, 277, 310, 314, 317, 333, 338, 356, 367, 532, 537, 544, 641, 656, 659, 664, 671, 732]}, "(ζ, ζ, 0)": {"ζ = 0": [-61, -42, -42, 0, 0, 0, 82, 84, 87, 87, 89, 89, 99, 99, 102, 126, 126, 173, 182, 189, 189, 195, 215, 215, 240, 240, 246, 263, 279, 279, 315, 315, 326, 326, 331, 372, 527, 527, 529, 648, 648, 651, 651, 674, 757], "ζ = 1/3*": [64, 67, 67, 69, 69, 76, 79, 79, 90, 90, 91, 91, 107, 107, 120, 148, 154, 154, 178, 183, 183, 202, 205, 205, 254, 254, 269, 274, 274, 313, 317, 329, 330, 330, 362, 362, 535, 535, 547, 648, 648, 664, 668, 668, 726], "ζ = 1/2": [-58, 66, 68, 69, 77, 79, 80, 86, 90, 91, 98, 103, 108, 116, 124, 141, 149, 154, 158, 168, 192, 200, 204, 223, 236, 262, 268, 270, 277, 310, 314, 317, 333, 338, 356, 367, 532, 537, 544, 641, 656, 659, 664, 671, 732]}, "(0, 0, ζ)": {"ζ = 0": [-61, -42, -42, 0, 0, 0, 82, 84, 87, 87, 89, 89, 99, 99, 102, 126, 126, 173, 182, 189, 189, 195, 215, 215, 240, 240, 246, 263, 279, 279, 315, 315, 326, 326, 331, 372, 527, 527, 529, 648, 648, 651, 651, 674, 757], "ζ = 1/4*": [-70, -69, -69, 32, 32, 45, 74, 77, 77, 94, 94, 96, 102, 102, 106, 125, 125, 165, 180, 189, 189, 206, 216, 216, 244, 244, 245, 261, 278, 278, 313, 313, 327, 327, 336, 367, 529, 529, 531, 646, 646, 653, 653, 678, 758], "ζ = 1/2": [-86, -86, -78, 59, 59, 59, 59, 61, 71, 96, 96, 102, 107, 107, 121, 121, 124, 138, 185, 189, 189, 214, 218, 218, 243, 247, 247, 257, 279, 279, 310, 310, 328, 328, 348, 356, 530, 530, 533, 645, 645, 654, 654, 682, 758]}}, "density_of_states": {"bin_width_cm-1": 40, "percent_of_modes": [1, 11, 17, 8, 8, 6, 10, 6, 7, 3, 0, 0, 0, 7, 0, 0, 11, 0, 2], "percent_imaginary": 2.5}, "mean_frequency_cm-1": null, "zero_point_energy_meV_per_atom": null, "vibrational_entropy_J_per_K_mol_atoms": null, "isochoric_heat_capacity_J_per_K_mol_atoms": null}, "ground_state": {"method": "r²SCAN", "program": "our DFT code", "energy_above_hull_meV_per_atom": 36, "magnetic_order": "ferromagnetic"}, "notes_on_the_results": {"notes": ["The imaginary modes weren't calculated again with more k-points, although too few can make one where the bands are steep.", "There are imaginary modes at 4 of the 4 wavevectors that were calculated. The lowest calculated mode is 86i cm⁻¹ at A. It has 99% of its kinetic energy on O. O moves furthest. So in r²SCAN the crystal would distort at 0 K, but that functional can invent such a mode in a magnetic metal. In our test it gave a stable ferromagnet (hcp Co) a mode of about 250i cm⁻¹ in two codes, where PBEsol has a real one at 266 cm⁻¹.", "The sums over the modes don't count as values, since they need every mode to be real. With every imaginary mode, which is 2.5% of all, taken as a real one of the same size, the sums over the zone give a mean frequency of 268 cm⁻¹, a zero-point energy of 49.8 meV per atom, and at 298 K an entropy of 28.5 and a heat capacity of 20.9 J/(K·mol of atoms). The lowest gap in the spectrum runs from 223 to 236 cm⁻¹.", "It's calculated as a metal, without LO–TO splitting, so if the real crystal has a gap, the top of each band of modes may be too low.", "The forces are those of its calculated ferromagnetic order at 0 K.", "The remaining notes are on the crystal's structure and ground state.", "The Pt ions lie on a symmetry axis and, by a rough count from the net moment, may have their d level partly filled. Uniform strains that split it led to no clearly lower state, but no run started from a Jahn–Teller distortion that alternates from ion to ion. So r²SCAN could have missed a gap that needs such a distortion, or an order of the orbitals or charges.", "The ground state's Fermi level lies about 0.3 eV below a gap of about 1.4 eV, with 2 holes between them for every 15 atoms.", "The moments vanish in a run with spin–orbit coupling, so the magnetic order that is given may exist only without it."]}, "run_times": {"this_property": ["Our DFT code, r²SCAN single point, 53 runs (spin-polarised): from 17 s (15 atoms, 288 k-points) to 2.8 min (30 atoms, 144 k-points) on 16 vCPUs (AMD EPYC), summing to 76 min.", "phonopy, phonon spectrum and thermal properties from given force constants (15 atoms): 2 s on 4 vCPUs (AMD EPYC).", "phonopy, phonon density of states from given force constants (15 atoms): 1 s on 4 vCPUs (AMD EPYC).", "phonopy, phonon dispersion from given force constants (15 atoms): 1 s on 4 vCPUs (AMD EPYC).", "Together these used 20 vCPU-hours."]}}